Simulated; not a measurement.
{"formula": "Ge2TeSe", "space_group": "Pmc2_1", "property": "large polarons", "method": {"name": "r²SCAN+rVV10, by Fröhlich's model and Feynman's solution of it, from the band masses, the Born charges and the vibrations at Γ, with the response to a field in r²SCAN", "program": "dft", "known_error": "In our tests on six simple semiconductors and halides, the electrons' coupling lay within 20% of the value that follows from measurements in five (listed by Devreese, arXiv:cond-mat/0004497) and was half of it in CuCl (whose measured phonon we took from memory), and holes, edges of d or f bands and compounds of Pb, Bi or Po weren't tested."}, "notes": ["Spin–orbit coupling is left out. Where an edge is made of the levels of Te or Se, other than s levels, it can change that carrier's mass severalfold, and the other values change with the mass.", "Masses are in electron masses, at the polar phonons' energy from each band edge, and α is the Fröhlich coupling. The model leaves out short-range forces, which can trap a carrier whatever its α.", "Here k is in the reciprocal vectors of the cell that is given."], "caution": "Some of these results are doubtful; see the notes after them.", "values": {"electron_frohlich_coupling": null, "electron_polaron_binding_meV": null, "electron_polaron_mass_m_e": null, "hole_frohlich_coupling": null, "hole_polaron_binding_meV": null, "hole_polaron_mass_m_e": null, "mean_longitudinal_polar_phonon_meV": 17}, "structure": {"cell": {"a": 4.072, "b": 4.213, "c": 11.829}, "sites": [["Ge", "2a", 0, 0.0604, 0], ["Ge", "2b", 0.5, 0.4622, 0.2355], ["Te", "2a", 0, 0.0589, 0.7636], ["Se", "2b", 0.5, 0.4644, 0.0196]], "relaxed_in": "r²SCAN+rVV10", "starting_structure": "a calculated one from the Alexandria database"}, "ground_state": {"method": "r²SCAN+rVV10", "program": "dft", "energy_above_hull_meV_per_atom": 66, "magnetic_order": "none"}, "notes_on_the_results": {"notes": ["ε∞ is 37.27 and ε₀ is 158, and 1/ε∞ − 1/ε₀, as a mean over directions, is 0.0199. The longitudinal polar modes that screen most lie between 9 and 23 meV.", "Electrons, at a point near k = (0.5, 0.02, 0.01): the conductivity mass is 0.19, and α uses ⟨√m⟩² = 0.23. Summed over the polar modes, α is 0.28, and with a mean phonon of 17 meV the length √(ħ/2mω) is 31.2 Å. The polaron is bound by 4.7 meV, and its mass is 0.20. With the band's anisotropy, the coupling is taken to add to the polaron's mass as α = 0.37 would in a round band. By direction and band, the masses run from about 0.091 to 0.71 or more, so one mass stands for them only roughly. None of these numbers for the electrons counts as a value, since in r²SCAN+rVV10 another valley at a point near k = (0.05, 0.5, 0), or a flat stretch of the band, lies within 0.05 eV of their edge, and the model leaves that out.", "Holes, at a point near k = (0, 0.46, 0.25): the conductivity mass is 0.18, and α uses ⟨√m⟩² = 0.21. Summed over the polar modes, α is 0.27, and with a mean phonon of 17 meV the length √(ħ/2mω) is 33.3 Å. The polaron is bound by 4.5 meV, and its mass is 0.19. With the band's anisotropy, the coupling is taken to add to the polaron's mass as α = 0.30 would in a round band. By direction and band, the masses run from about 0.095 to 0.47 or more, so one mass stands for them only roughly. None of these numbers for the holes counts as a value, since in r²SCAN+rVV10 another valley at a point near k = (0.5, 0, 0.15), or a flat stretch of the band, lies within 0.05 eV of their edge, and the model leaves that out.", "With so narrow a calculated gap, ε∞ and a light band's mass can be far off, and the polarons' values with them.", "The remaining notes are on the crystal's structure and ground state.", "In r²SCAN+rVV10, a gap as narrow as this crystal's is often half the real one, or less."]}, "run_times": {"this_property": ["r²SCAN+rVV10 finite-difference Γ-point phonons with their ground state, 2 runs (8 atoms): 95 s (196 k-points) and 6.0 min (792 k-points) on 16 vCPUs (AMD EPYC).", "r²SCAN DFPT permittivity and Born charges with their ground state (8 atoms, 196 k-points, 2,166-point k-mesh for the density and further k-points of its own for the field's response): 2.2 min on 16 vCPUs (AMD EPYC).", "r²SCAN+rVV10 single point with band energies, 2 runs (8 atoms, 120 k-points): 18 s (bands at 204 k-points) and 30 s (bands at 393 k-points) on 16 vCPUs (AMD EPYC).", "r²SCAN+rVV10 single point with band energies, 7 runs (8 atoms, 120 k-points): from 15 s (bands at 1 k-point) to 27 s (bands at 17 k-points) on 4 vCPUs, summing to 2.2 min.", "Together these used 3.0 vCPU-hours."]}}